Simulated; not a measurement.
{"title": "Rh dissolved in Ta", "series": ["Guests in Ta, between the sites", "Guests in Ta, on the host's site", "Rh in elemental metals, between the sites", "Rh in elemental metals, on the host's site"], "method": "Plane-wave PAW DFT in our DFT code, in a neutral periodic cell of the ideal crystal, of fixed size, at 0 K, with no zero-point energy or spin–orbit coupling. The learned potential PET-OMat-S 1.0 proposed starting structures, and gives none of the values. r²SCAN relaxed them with quicker settings: a 2×2×2 k-mesh, a smearing of 0.2 eV, coarser grids, larger cores for a host's late metals, and plane waves that fade out around 390 eV. r²SCAN's energies are single points at those structures, on a 5×5×5 mesh (interpolated from a coarser one) with that cutoff at 450 eV and a search for lower electronic and magnetic states, and are extrapolated from a smearing of 0.1 eV to none. PBEsol, RPBE and optB86b-vdW gave single points on the coarse mesh, with spin only where r²SCAN has moments and with those structures stretched to each one's own lattice, and take r²SCAN's correction for the mesh. Tantalum has 13 valence electrons.", "definitions": "A solution energy is that of putting one guest atom in the crystal, and is positive where that costs energy. The guest comes from face-centred cubic Rh. A removed host atom joins the host. A relaxation volume is by how much the defect would swell a free crystal, from the cell's pressure. The strain energy is roughly what that swelling would take off the solution energy, and hasn't been taken off. A route's highest saddle includes the making of any vacancy, and so is its activation energy in equilibrium, along its easiest direction. Routes and sites that aren't listed aren't compared, and may be lower.", "known_errors": "These solution energies haven't been checked against measurements. Fast diffusers' activation energies in Ti and Zr were on average 24% off the measured ones. That misses our mark for the values. In metals, solutes' activation energies by vacancies were on average 6% off the measured ones, and their differences 74%. That misses our mark for the differences. In tests, a final mesh 1.6 times as dense moved 9 solution energies by 0.03 eV on average (0.9% of their size, and 0.06 eV at most). Cells of twice the size moved 15 solution energies by 0.05 eV on average (1.4% of their size, and 0.19 eV at most). VASP in our DFT code's place moved 9 solution energies by 0.01 eV on average (0.3% of their size, and 0.03 eV at most).", "host": {"name": "Ta", "structure": "body-centred cubic", "space_group": "Im-3m (229)", "r²SCAN lattice constants, Å": [3.305, 3.305, 3.305], "r²SCAN bulk modulus, GPa": 201, "supercell": "108 sites, at least 14.02 Å from their images"}, "sites": {"on the Ta site": {"solution energy, eV": {"r²SCAN": -1.44, "PBEsol": -1.28, "RPBE": -1.31, "optB86b-vdW": -1.27}, "agreement": "r²SCAN, PBEsol, RPBE and optB86b-vdW put it from -1.44 to -1.27 eV, a spread of 12% of r²SCAN's value.", "in r²SCAN": {"guest's nearest atoms' distances, Å": {"Ta": [2.83, 2.83, 2.83, 2.83, 2.83, 2.83, 2.83, 2.83, 3.33, 3.33, 3.33, 3.33, 3.33, 3.33]}, "guest's Bader charge, e": -1.48, "guest's Bader volume, Å³": 20.7, "guest's moment, μB": 0.0, "relaxation volume, Å³": -5.7, "those distances in the perfect crystal, Å": {"Ta": [2.86, 2.86, 2.86, 2.86, 2.86, 2.86, 2.86, 2.86, 3.31, 3.31, 3.31, 3.31, 3.31, 3.31]}, "guest's distance from the site, Å": 0.0, "largest move of a host atom, Å": 0.03, "strain energy of the fixed cell, eV": 0.01, "atoms around the guest (x y z from it, Å)": "Ta 1.63 1.63 -1.63; Ta -1.63 1.63 -1.63; Ta 1.63 -1.63 -1.63; Ta 1.63 1.63 1.63; Ta -1.63 1.63 1.63; Ta -1.63 -1.63 1.63; Ta -1.63 -1.63 -1.63; Ta 1.63 -1.63 1.63; Ta 0.00 -3.33 0.00; Ta 0.00 0.00 3.33; Ta 0.00 3.33 0.00; Ta 0.00 0.00 -3.33; Ta -3.33 0.00 0.00; Ta 3.33 0.00 0.00"}}, "added, as an interstitial": {"solution energy, eV": {"r²SCAN": 2.6, "PBEsol": 3.08, "RPBE": 2.66, "optB86b-vdW": 2.96}, "agreement": "r²SCAN, PBEsol, RPBE and optB86b-vdW put it from 2.60 to 3.08 eV, a spread of 18% of r²SCAN's value.", "in r²SCAN": {"form": "The guest lies off the sites, 1.32 Å from the nearest. Empty or shared site: Ta (1.3 Å from the guest). An atom of Ta lies off the sites, 2.3 Å from the guest.", "guest's nearest atoms' distances, Å": {"Ta": [2.3, 2.36, 2.52, 2.68, 2.69, 2.96, 2.98]}, "guest's Bader charge, e": -1.6, "guest's Bader volume, Å³": 19.2, "guest's moment, μB": 0.0, "relaxation volume, Å³": 22.6, "atoms around the guest (x y z from it, Å)": "Ta 1.56 0.57 -1.60; Ta -1.05 -1.84 1.03; Ta -0.85 2.22 0.84; Ta 0.86 0.28 2.52; Ta -2.52 0.29 -0.89; Ta 2.54 -1.34 0.72; Ta -0.73 -1.34 -2.56; Ta 2.52 1.91 0.75; Ta 0.89 -3.02 -0.91; Ta -0.76 1.92 -2.55; Ta -2.40 0.29 2.38", "strain energy of the fixed cell, eV": 0.16}}}, "compared": {"lowest of these sites": {"r²SCAN": "Ta site", "PBEsol": "Ta site", "RPBE": "Ta site", "optB86b-vdW": "Ta site"}, "each route's highest saddle over the guest on its lowest site, eV": {"as an interstitial": {"r²SCAN": 4.1, "PBEsol": 4.43, "RPBE": 4.02, "optB86b-vdW": 4.31}, "by vacancies": {"r²SCAN": 4.67, "PBEsol": 4.71, "RPBE": 4.26, "optB86b-vdW": 4.55}}, "lowest of these routes": {"r²SCAN": "as an interstitial", "PBEsol": "as an interstitial", "RPBE": "as an interstitial", "optB86b-vdW": "as an interstitial"}}, "run_times": ["r²SCAN relaxation of the perfect supercell, in our DFT code (108 atoms): 93 s on 16 vCPUs (AMD EPYC).", "r²SCAN single points at the full cutoff, on the fine mesh with a search for lower electronic states, and on the coarse mesh, in our DFT code (108 atoms): 744 s on 16 vCPUs (AMD EPYC).", "single points in PBEsol, RPBE, optB86b-vdW, in our DFT code (108 atoms): 172 s on 8 vCPUs (AMD EPYC).", "relaxations of a reference crystal or molecule in each functional, in our DFT code, 4 runs (1 atoms): 5 to 12 s each on 8 vCPUs (AMD EPYC).", "a search for single sites' forms with the learned potential PET-OMat-S 1.0, which only proposes structures (108 atoms): 34 s on 4 vCPUs (AMD EPYC).", "r²SCAN relaxations of one site, in our DFT code (108 atoms): 335 s on 8 vCPUs (AMD EPYC 9755).", "r²SCAN single points at the full cutoff, on the fine mesh with a search for lower electronic states, and on the coarse mesh, in our DFT code, 4 runs (108 to 109 atoms): 40 to 46 s each on one H100.", "single points in PBEsol, RPBE, optB86b-vdW, in our DFT code, 2 runs (108 to 109 atoms): 12 to 24 s each on one H100.", "a search for forms and paths with the learned potential PET-OMat-S 1.0, which only proposes structures (109 atoms): 407 s on 8 vCPUs (AMD EPYC).", "a stretch of the search for the lowest path, which is many r²SCAN relaxations and elastic bands, in our DFT code (109 atoms): 424 s on one H100."]}